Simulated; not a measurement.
{"formula": "Ba3Pt4In7", "space_group": "C2/m", "property": "Bader charges", "method": {"name": "r²SCAN, with Bader's analysis of the density", "program": "our DFT code", "known_error": "In our tests on over 100 crystals, our DFT code's and VASP's mean charges of an element differed by 0.01 e in the median, and by about 0.3 e at most, in perchlorates, where our DFT code's match a calculation with all the electrons."}, "notes": ["Sites are numbered by element in the order of the structure's list, and are given only where an element's atoms differ by 0.05 e or more.", "A Bader charge is not an oxidation state: in a salt it's usually smaller, and in an alloy it also counts how the atoms share the space.", "Our own script averages the atoms' charges, and gives any maximum of the density on a bond between two like atoms of a non-metal or metalloid to those atoms.", "Electrons between the atoms, as in an electride, count as an atom's unless the density has a maximum there.", "The values leave out spin–orbit coupling."], "structure": {"cell": {"a": 17.424, "b": 4.655, "c": 10.326, "beta": 122.96}, "sites": [["Ba", "2a", 0, 0, 0], ["Ba", "4i", 0.3082, 0, 0.2968], ["Pt", "4i", 0.1201, 0, 0.8475], ["Pt", "4i", 0.3396, 0, 0.7153], ["In", "2c", 0, 0, 0.5], ["In", "4i", 0.1627, 0, 0.4306], ["In", "4i", 0.3213, 0, 0.9715], ["In", "4i", 0.4955, 0, 0.7095]], "relaxed_in": "r²SCAN", "starting_structure": "a calculated one from the Alexandria database"}, "values": {"mean_charges_e": {"Ba": 1.23, "Pt": -1.33, "In": 0.23}, "charges_of_unlike_sites_e": {"Ba1": 1.31, "Ba2": 1.19, "Pt1": -1.28, "Pt2": -1.38, "In1": -0.13, "In2": 0.29, "In3": 0.37, "In4": 0.22}, "mean_basin_volumes_Å3": {"Ba": 25.2, "Pt": 28.6, "In": 23.1}}, "ground_state": {"method": "r²SCAN", "program": "our DFT code", "energy_above_hull_meV_per_atom": 60, "magnetic_order": "none"}, "run_times": {"this_property": ["Our DFT code, r²SCAN single point with Bader charges (14 atoms, 288 k-points): 27 s on 16 vCPUs (AMD EPYC)."]}}